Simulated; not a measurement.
{"formula": "TlGaSe2", "space_group": "C2/c", "property": "an insulator's gap by GW with its levels iterated, and r²SCAN's screening held", "method": {"name": "evGW₀, starting from the crystal as relaxed in r²SCAN+rVV10", "program": "VASP 6.6.1; our DFT code", "as_run": ["evGW₀, by VASP on top of our DFT code's G₀W₀, on the structure that r²SCAN+rVV10 relaxed in our DFT code, without spin–orbit coupling or phonons. The levels in G are iterated, while the orbitals and the screening stay r²SCAN's."], "by_quantity": ["band gap, least direct gap: evGW₀"], "in_general": "The quasiparticle levels are put back into the Green's function until they reproduce themselves, while the orbitals and the screening stay r²SCAN's. That suits s and p semiconductors, and fails where r²SCAN's bands are poor. Spin–orbit coupling and phonons are left out. On nine simple solids it missed measured gaps, with phonons' effect removed, by 0.1 eV on average and 0.4 at worst. Our DFT code calculates the first step and VASP the further cycles. Our own scripts extrapolate the first step in plane waves and k-points, add the cycles' change, and interpolate onto denser bands."}, "notes": ["evGW₀, by VASP on top of our DFT code's G₀W₀, on the structure that r²SCAN+rVV10 relaxed in our DFT code, without spin–orbit coupling or phonons. The levels in G are iterated, while the orbitals and the screening stay r²SCAN's."], "structure": {"cell": {"a": 10.753, "b": 10.746, "c": 15.628, "beta": 100.84}, "sites": [["Tl", "8f", 0.0471, 0.2002, 0.391], ["Tl", "8f", 0.2165, 0.4426, 0.119], ["Ga", "8f", 0.0999, 0.1839, 0.6622], ["Ga", "8f", 0.1475, 0.4311, 0.8405], ["Se", "4e", 0, 0.4337, 0.25], ["Se", "4e", 0, 0.9546, 0.25], ["Se", "8f", 0.0499, 0.306, 0.9361], ["Se", "8f", 0.2045, 0.0632, 0.5667], ["Se", "8f", 0.2391, 0.1936, 0.2469]], "relaxed_in": "r²SCAN+rVV10", "starting_structure": "a measured one from the Crystallography Open Database"}, "values": {"band_gap_by_evGW₀_in_eV": 2.39, "least_direct_gap_by_evGW₀_in_eV": 2.51}, "notes_on_the_results": {"notes": ["Band gap by evGW₀: 2.39 eV, indirect, from Γ to a point near k = (0, 0.33, 0). At their nearest, the two edges' k-points lie 0.19 Å⁻¹ apart. The least direct gap is 2.51 eV, at a point near k = (0, 0.16, 0). Here k is in the reciprocal axes of the conventional cell.", "Between the two edge states r²SCAN gives a gap of 1.57 eV, one step of GW from it gives 2.29 and evGW₀ gives 2.39.", "One step keeps only the share Z of the correction, 0.78 at the top and 0.80 at the bottom, and iterating the levels restores part of the rest.", "Convergence: the first step is our DFT code's, extrapolated in its k-mesh and basis, with a remainder that is fitted to higher cutoffs in small cells. What the cycles add to it is VASP's, on 2 k-points with the screening cut off at 100 eV. The numerical error is about ±0.11 eV, its largest part from the first step's extrapolations.", "Spin–orbit coupling narrows r²SCAN's gap by 0.24 eV, which isn't included."], "on_the_method": {"caveats": ["The numerical error is about ±0.11 eV, its largest part from the first step's extrapolations."], "uncertainty_of_the_calculation": {"band gap": "0.11 eV"}}}, "run_times": {"this_calculation": ["Our DFT code, G₀W₀@r²SCAN quasiparticle energies with their ground state, 2 runs (32 atoms): 50 s (1 k-point, 2,463 bands, 105 eV screening cutoff) and 4.5 min (4 k-points, 2,246 bands, 100 eV screening cutoff) on 16 vCPUs.", "Our DFT code, G₀W₀@r²SCAN quasiparticle energies with their ground state, 3 runs (32 atoms): from 85 s (1 k-point, 4,564 bands, 165 eV screening cutoff) to 6.0 min (1 k-point, 8,738 bands, 260 eV screening cutoff) on 60 vCPUs (AMD EPYC), summing to 9.2 min.", "Our DFT code, G₀W₀@r²SCAN quasiparticle energies with their ground state (32 atoms, 1 k-point, 2,246 bands, 100 eV screening cutoff): 48 s on 4 vCPUs (AMD EPYC).", "Our DFT code, r²SCAN+rVV10 single point with band energies (32 atoms, 16 k-points, bands at 3 k-points): 10 s on 16 vCPUs (AMD EPYC).", "Our DFT code, r²SCAN single point (32 atoms, 16 k-points): 21 s on 4 vCPUs (AMD EPYC).", "Our DFT code, r²SCAN single point (32 atoms, 48 k-points): 58 s on 16 vCPUs (Intel Xeon).", "Our DFT code, r²SCAN single point with band energies, 5 runs (32 atoms, 16 k-points): from 14 s (bands at 9 k-points) to 56 s (bands at 52 k-points) on 16 vCPUs (AMD EPYC), summing to 2.4 min.", "Our DFT code, r²SCAN+SOC single point with band energies (32 atoms, 16 k-points, with a search for the band edges over many further k-points): 85 s on 16 vCPUs (AMD EPYC)."]}}